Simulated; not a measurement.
{"material": "amorphous SiO₂/largely crystalline HfO₂ with an oxide layer of 50% Mo and 50% Pm", "family": "dipole layers between amorphous silica and largely crystalline hafnia", "design": {"dopant": "Mo", "codopant": "Pm", "share": 50}, "added_cations_1e14_per_cm2": {"Mo": 3.63, "Pm": 3.63}, "method": "Learned potentials made this structure. NEP89 quenched the two films, and PET-MAD relaxed them, and then, with every mass set to 25 u, melted the middle of the stack at 5000 K, held it at 3200 K for 4.5 ps, cooled it to 1400 K in 9 ps and then to 100 K, and relaxed it. r²SCAN in our DFT code at 500 eV (PAW, Γ point, dipole correction) then relaxed it for up to 12 steps, towards 0.12 eV/Å. Atoms tagged 0 stayed where the potentials put them, and those tagged 2 moved as one body. The undoped stacks' and crystalline oxides' values were calculated beforehand in our DFT code, with the same PAW files. A threshold shift is the vacuum step of a blank, which is the same stack with a layer of HfO₂, less this stack's. The learned potential is poor for open 4f shells, so it melted La in place of Pm, and only the DFT relaxation tells the two apart. There Pm is trivalent, with its 4f electrons held in the core, so their levels are left out of the gap.", "check_against_measurements": "This method missed its check: for six elements, differences between mean shifts were 0.32 V off, where 0.25 was allowed and predicting no change gives 0.44. That supports a large change's direction, and not its size. The other quantities are unchecked. No measured shift was compared for Mo. No measured shift was compared for Pm.", "limits": "There is no silicon channel, gate metal or fixed charge, and the layer was put at the interface by hand. The potentials have no explicit long-range electrostatics. PET-MAD's energies favour large dipoles more than r²SCAN's do, so it probably exaggerates differences between layers. The slab's free faces can set its gap. The melt's height is fixed by an assumed volume for each oxide, which the added thickness mostly repeats.", "note": "This is one small glass. Its step scatters from glass to glass by 0.6 to 1.2 V, depending on the layer, so only the mean of many is a prediction. A state's shares are as our DFT code divides it among the atoms, and another division would give other shares.", "caution": "Some of these results are doubtful; see the notes after them.", "zero_of_the_shifts": "The blank only adds HfO₂ to HfO₂, which should shift nothing, yet its vacuum step lies 0.26 ± 0.05 V from that of the stack with no layer, for an unknown cause. So the zero of these shifts is unsure by about that much, and those from the blank were mostly more negative than the measured ones.", "threshold_shift_of_all_cells_V": {"mean": -0.366, "standard_error": 0.074, "cells": 124, "mean_from_the_stack_with_no_layer": -0.095}, "r2SCAN": {"vacuum_step_hafnia_less_silica_eV": -1.391, "slab_gap_eV": 2.466, "highest_filled_state_shares": {"Si": 0.03, "O": 0.94, "Hf": 0.0, "Pm": 0.01, "Mo": 0.01}, "lowest_empty_state_shares": {"Si": 0.01, "O": 0.39, "Hf": 0.01, "Pm": 0.01, "Mo": 0.58}, "threshold_shift_V": 0.144, "largest_force_left_eV_per_angstrom": 0.072, "dopants": {"Mo": {"effective_coordination_number": 3.87, "oxygen_bond_angstrom": 1.779, "share_of_its_oxygens_on_Si": 0.12, "share_of_its_oxygens_on_Hf": 0.44}, "Pm": {"effective_coordination_number": 4.94, "oxygen_bond_angstrom": 2.338, "share_of_its_oxygens_on_Si": 0.33, "share_of_its_oxygens_on_Hf": 0.38}}, "Si_O_Si_bridges": 46, "oxygens_on_one_Si": 5, "O_O_bonds": 0}, "structure_from_the_learned_potentials": {"cell_angstrom": [10.5, 10.5, 30.0], "elements": "Si O O O O O O Si O Si O O Si O Si Si O O O O O O O Si O Si Si Si O Si O O Si O Si O O O Si Si O O O O O O Si Si O O O O O O Si Si O O O O O Si Si O O O O Si O Si O Si Hf O O Hf O O Hf Hf Hf O O Hf O O Hf O O O O O O Hf Hf O O Hf O O O O O O O O Hf O O Hf O O Hf Hf O O Hf O O O O O O Hf O Hf O O O Hf O O O Hf Hf Hf Hf O O O O O Hf Hf O O O O O O O Pm O O Pm O Mo O O O O Mo Pm Mo Pm Mo O O O O", "tags": "11101010101011101001100101010110001111101001011000011100110100110100000121111222111222112121221211121112111222122122121122212111121221212121222211111111111111111111111111", "positions_angstrom": [[7.664, 5.959, 12.887], [2.773, 10.396, 11.664], [0.786, 1.361, 16.25], [4.388, 4.452, 6.052], [2.664, 6.24, 9.69], [7.135, 4.186, 5.985], [1.965, 2.344, 11.75], [8.097, 5.47, 6.36], [4.66, 1.531, 11.846], [2.338, 1.19, 5.796], [7.862, 4.286, 10.237], [5.652, 2.505, 7.429], [5.644, 7.738, 9.649], [6.699, 8.847, 10.279], [8.401, 3.534, 11.586], [0.326, 8.301, 8.421], [8.847, 9.388, 11.446], [5.387, 7.601, 8.029], [7.51, 8.94, 6.963], [7.244, 2.451, 11.971], [3.504, 5.228, 12.095], [2.685, 3.723, 7.764], [7.8, 0.941, 7.553], [0.819, 3.191, 10.954], [9.202, 10.196, 5.407], [5.891, 2.322, 11.095], [0.176, 9.542, 5.739], [2.27, 5.808, 11.23], [9.549, 5.746, 5.659], [3.146, 1.366, 11.172], [8.173, 7.038, 11.808], [5.148, 8.707, 5.767], [6.307, 1.23, 8.201], [0.181, 9.492, 7.353], [2.739, 7.842, 10.08], [5.255, 3.784, 10.856], [9.548, 8.153, 9.447], [5.247, 6.385, 10.512], [7.361, 5.271, 9.051], [5.132, 10.328, 6.024], [8.573, 4.623, 12.757], [1.743, 5.409, 5.824], [5.978, 4.854, 8.266], [1.037, 4.783, 11.25], [0.517, 6.892, 7.631], [3.322, 1.712, 9.589], [5.045, 5.225, 11.57], [0.481, 6.482, 6.057], [0.49, 7.967, 5.271], [2.345, 2.781, 5.338], [3.814, 0.568, 5.478], [4.173, 8.526, 10.063], [1.62, 8.713, 9.323], [9.816, 2.81, 11.361], [2.765, 4.144, 6.194], [6.256, 7.944, 6.699], [7.356, 6.838, 9.467], [6.108, 5.482, 12.756], [8.501, 5.274, 7.935], [6.305, 1.502, 9.771], [6.557, 0.323, 5.361], [7.849, 10.387, 6.292], [8.384, 9.99, 12.908], [9.582, 0.488, 13.257], [1.267, 0.123, 5.166], [0.974, 2.766, 9.396], [5.297, 0.058, 7.649], [2.272, 2.344, 8.509], [1.971, 1.234, 7.38], [5.749, 4.013, 6.875], [7.004, 6.656, 6.08], [8.202, 8.107, 10.487], [9.997, 2.146, 24.398], [4.035, 9.346, 20.283], [7.141, 3.946, 21.17], [3.298, 7.472, 19.492], [9.081, 8.68, 13.912], [3.599, 3.894, 24.825], [2.156, 7.393, 23.303], [4.747, 5.643, 24.391], [2.973, 3.99, 19.184], [9.813, 0.371, 21.081], [4.718, 7.133, 20.879], [9.995, 5.645, 24.407], [5.997, 5.644, 22.806], [6.039, 0.392, 24.772], [0.494, 2.179, 20.651], [4.309, 1.582, 14.981], [8.847, 7.396, 24.834], [4.642, 6.054, 15.918], [8.85, 0.402, 24.833], [9.959, 3.906, 20.603], [8.848, 3.894, 24.828], [4.745, 9.14, 24.397], [0.534, 9.11, 20.702], [0.746, 9.138, 22.822], [6.996, 0.315, 21.164], [0.521, 5.66, 20.657], [3.226, 0.307, 17.317], [0.79, 3.896, 24.771], [7.234, 7.427, 21.161], [4.478, 5.558, 18.718], [2.052, 2.142, 19.311], [3.274, 9.142, 23.009], [9.875, 7.427, 21.036], [1.85, 0.32, 21.139], [6.058, 9.141, 17.082], [8.526, 2.146, 23.009], [0.79, 0.395, 24.772], [7.412, 7.395, 23.3], [9.762, 5.973, 18.991], [3.598, 7.393, 24.824], [9.997, 9.144, 24.409], [5.845, 5.48, 20.64], [8.525, 9.147, 23.022], [3.271, 5.643, 23.008], [8.512, 0.394, 19.574], [0.753, 2.144, 22.816], [7.298, 2.021, 19.218], [7.072, 9.206, 19.084], [0.745, 5.648, 22.82], [3.277, 2.142, 23.015], [6.039, 3.9, 24.772], [5.995, 2.23, 20.686], [3.599, 0.391, 24.828], [5.889, 8.981, 20.762], [9.625, 9.156, 19.099], [7.052, 7.285, 16.787], [8.004, 9.443, 16.201], [7.413, 0.396, 23.305], [1.922, 7.518, 21.153], [8.524, 5.646, 23.019], [6.038, 7.39, 24.767], [8.528, 7.428, 19.519], [7.41, 3.896, 23.3], [2.988, 0.333, 19.444], [4.745, 2.143, 24.404], [1.936, 3.957, 21.08], [5.999, 2.15, 22.821], [4.652, 3.809, 20.466], [0.789, 7.395, 24.781], [6.0, 9.139, 22.815], [2.161, 3.893, 23.299], [2.162, 0.392, 23.301], [1.231, 3.692, 14.643], [6.536, 4.453, 16.96], [4.99, 9.209, 15.502], [4.697, 1.237, 19.602], [2.047, 5.817, 19.287], [7.817, 6.473, 14.426], [10.014, 7.53, 16.22], [1.196, 9.674, 16.394], [2.065, 7.441, 11.627], [1.699, 3.94, 17.449], [4.568, 9.987, 13.517], [4.178, 3.035, 17.488], [8.52, 7.891, 15.451], [2.01, 9.503, 14.397], [9.861, 1.762, 18.959], [9.525, 3.709, 16.425], [1.856, 9.055, 18.954], [5.667, 5.916, 17.242], [8.584, 3.906, 18.575], [0.696, 3.173, 16.167], [0.77, 9.608, 12.498], [4.478, 1.498, 16.708], [6.839, 10.095, 13.218], [4.744, 7.984, 18.061], [6.051, 0.774, 17.105], [7.051, 5.95, 19.087]]}, "structure_after_r2SCAN": {"cell_angstrom": [10.5, 10.5, 30.0], "elements": "Si O O O O O O Si O Si O O Si O Si Si O O O O O O O Si O Si Si Si O Si O O Si O Si O O O Si Si O O O O O O Si Si O O O O O O Si Si O O O O O Si Si O O O O Si O Si O Si Hf O O Hf O O Hf Hf Hf O O Hf O O Hf O O O O O O Hf Hf O O Hf O O O O O O O O Hf O O Hf O O Hf Hf O O Hf O O O O O O Hf O Hf O O O Hf O O O Hf Hf Hf Hf O O O O O Hf Hf O O O O O O O Pm O O Pm O Mo O O O O Mo Pm Mo Pm Mo O O O O", "tags": "11101010101011101001100101010110001111101001011000011100110100110100000121111222111222112121221211121112111222122122121122212111121221212121222211111111111111111111111111", "positions_angstrom": [[7.681, 5.96, 12.88], [2.756, 10.426, 11.715], [0.714, 1.222, 16.185], [4.388, 4.452, 6.052], [2.688, 6.276, 9.697], [7.135, 4.186, 5.985], [1.999, 2.406, 11.742], [8.097, 5.47, 6.36], [4.665, 1.531, 11.84], [2.338, 1.19, 5.796], [7.854, 4.283, 10.232], [5.652, 2.505, 7.429], [5.652, 7.746, 9.646], [6.723, 8.857, 10.249], [8.408, 3.533, 11.576], [0.326, 8.301, 8.421], [8.894, 9.365, 11.411], [5.387, 7.601, 8.029], [7.51, 8.94, 6.963], [7.245, 2.459, 11.967], [3.497, 5.295, 12.108], [2.685, 3.723, 7.764], [7.8, 0.941, 7.553], [0.828, 3.22, 10.946], [9.202, 10.196, 5.407], [5.89, 2.342, 11.094], [0.176, 9.542, 5.739], [2.262, 5.852, 11.227], [9.549, 5.746, 5.659], [3.141, 1.384, 11.18], [8.172, 7.034, 11.793], [5.148, 8.707, 5.767], [6.307, 1.23, 8.201], [0.181, 9.492, 7.353], [2.741, 7.881, 10.076], [5.235, 3.802, 10.888], [9.553, 8.119, 9.427], [5.253, 6.403, 10.522], [7.361, 5.27, 9.048], [5.132, 10.328, 6.024], [8.578, 4.622, 12.743], [1.743, 5.409, 5.824], [5.978, 4.854, 8.266], [1.037, 4.818, 11.224], [0.517, 6.892, 7.631], [3.315, 1.699, 9.591], [5.042, 5.254, 11.588], [0.481, 6.482, 6.057], [0.49, 7.967, 5.271], [2.345, 2.781, 5.338], [3.814, 0.568, 5.478], [4.186, 8.546, 10.077], [1.632, 8.733, 9.295], [9.828, 2.826, 11.346], [2.765, 4.144, 6.194], [6.256, 7.944, 6.699], [7.35, 6.833, 9.466], [6.112, 5.518, 12.768], [8.501, 5.274, 7.935], [6.297, 1.522, 9.768], [6.557, 0.323, 5.361], [7.849, 10.387, 6.292], [8.413, 10.0, 12.848], [9.614, 0.496, 13.184], [1.267, 0.123, 5.166], [0.976, 2.77, 9.394], [5.297, 0.058, 7.649], [2.272, 2.344, 8.509], [1.971, 1.234, 7.38], [5.749, 4.013, 6.875], [7.004, 6.656, 6.08], [8.219, 8.1, 10.471], [9.963, 2.026, 24.286], [4.008, 9.199, 20.151], [7.124, 3.834, 21.065], [3.29, 7.346, 19.358], [9.094, 8.7, 13.863], [3.565, 3.775, 24.712], [2.122, 7.274, 23.191], [4.713, 5.523, 24.278], [2.974, 3.858, 19.051], [9.788, 0.254, 20.965], [4.699, 7.006, 20.75], [9.961, 5.525, 24.294], [5.963, 5.524, 22.694], [6.005, 0.273, 24.66], [0.476, 2.068, 20.539], [4.379, 1.48, 14.877], [8.813, 7.276, 24.721], [4.775, 5.877, 15.796], [8.816, 0.282, 24.72], [9.94, 3.796, 20.502], [8.814, 3.774, 24.716], [4.712, 9.021, 24.284], [0.506, 8.989, 20.584], [0.712, 9.019, 22.709], [6.987, 0.2, 21.055], [0.511, 5.547, 20.531], [3.198, 0.204, 17.212], [0.756, 3.777, 24.659], [7.208, 7.322, 21.045], [4.508, 5.414, 18.588], [2.037, 2.019, 19.204], [3.24, 9.022, 22.897], [9.845, 7.313, 20.916], [1.83, 0.192, 21.025], [6.038, 8.996, 16.974], [8.492, 2.027, 22.897], [0.756, 0.275, 24.659], [7.378, 7.276, 23.187], [9.742, 5.845, 18.886], [3.565, 7.273, 24.711], [9.964, 9.025, 24.296], [5.821, 5.353, 20.534], [8.491, 9.028, 22.91], [3.237, 5.524, 22.895], [8.487, 0.29, 19.461], [0.719, 2.024, 22.703], [7.28, 1.935, 19.124], [7.038, 9.096, 18.981], [0.711, 5.528, 22.707], [3.244, 2.022, 22.902], [6.006, 3.78, 24.659], [5.982, 2.116, 20.583], [3.565, 0.272, 24.715], [5.865, 8.866, 20.653], [9.604, 9.051, 18.985], [7.122, 7.183, 16.764], [7.994, 9.397, 16.156], [7.379, 0.277, 23.192], [1.892, 7.395, 21.026], [8.49, 5.527, 22.906], [6.005, 7.27, 24.655], [8.51, 7.308, 19.397], [7.376, 3.777, 23.187], [2.972, 0.21, 19.341], [4.712, 2.024, 24.291], [1.91, 3.837, 20.964], [5.966, 2.03, 22.708], [4.634, 3.684, 20.356], [0.755, 7.276, 24.669], [5.966, 9.02, 22.702], [2.127, 3.773, 23.186], [2.128, 0.273, 23.188], [1.063, 3.54, 14.538], [6.638, 4.298, 16.924], [5.024, 9.148, 15.372], [4.674, 1.093, 19.549], [2.049, 5.679, 19.164], [7.882, 6.469, 14.412], [10.142, 7.619, 16.147], [1.215, 9.581, 16.387], [2.023, 7.487, 11.609], [1.794, 3.79, 17.279], [4.619, 10.062, 13.446], [4.254, 2.883, 17.418], [8.598, 7.892, 15.41], [1.984, 9.418, 14.386], [9.829, 1.681, 18.869], [9.528, 3.625, 16.496], [1.831, 8.937, 18.814], [5.752, 5.761, 17.158], [8.567, 3.786, 18.558], [0.654, 3.034, 16.103], [0.808, 9.597, 12.562], [4.498, 1.353, 16.616], [6.857, 10.107, 13.129], [4.714, 7.843, 17.924], [6.04, 0.619, 17.072], [7.062, 5.801, 19.01]]}, "notes_on_the_results": {"known_limit": "Where our DFT code holds a lanthanide's 4f shell in the core, it uses pslibrary's PAW files with an added f projector. That projector was set by agreement with VASP, so a repeat in VASP isn't wholly independent. "}, "run_times": ["melt and quench of 2 cells with the learned potential PET-MAD, 64 runs (170 atoms): 2,472 to 7,018 s each on 4 vCPUs (AMD EPYC, Intel Xeon).", "r²SCAN relaxation in our DFT code, 126 runs (170 atoms): 130 to 1,284 s each on 16 vCPUs (AMD EPYC, Intel Xeon).", "HSE06 single point in our DFT code, 4 runs (170 atoms): 498 to 1,972 s each on 16 vCPUs (AMD EPYC, Intel Xeon)."]}